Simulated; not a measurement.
{"formula": "Fe2Mo3O8", "space_group": "P6_3mc", "property": "relaxed structure and ground state", "method": {"name": "r²SCAN", "program": "dft", "in_general": "The crystal is relaxed with density functional theory in a plane-wave PAW code, using r²SCAN, a meta-GGA functional, with spin. DFT starts from a learned potential's guess (PET-MAD or PET-OMat) where that lies near the starting structure, and from the starting structure too where the guess goes far. A few collinear magnetic orders are tried wherever a moment survives, and the relaxation keeps the starting symmetry unless such an order lowers it. All this is at 0 K, for perfectly ordered crystals, without zero-point energy, spin–orbit coupling, a Hubbard U or long-range dispersion forces.", "caveats": ["The ground state's runs didn't search the filling of the open d or f shell, so a state of lower energy, perhaps with a gap, may have been missed."]}, "structure": {"cell": {"a": 5.774, "c": 9.916}, "sites": [["Fe", "2b", "1/3", "2/3", 0], ["Fe", "2b", "1/3", "2/3", 0.4315], ["Mo", "6c", 0.1449, 0.8551, 0.6987], ["O", "2a", 0, 0, 0.0566], ["O", "2b", "1/3", "2/3", 0.803], ["O", "6c", 0.1688, 0.8312, 0.3164], ["O", "6c", 0.4883, 0.5117, 0.5805]], "relaxed_in": "r²SCAN", "starting_structure": "a measured one from the Crystallography Open Database", "before_relaxation": {"space_group": "P6_3mc", "cell": {"a": 5.781, "c": 10.06}, "sites": [["Fe", "2b", "1/3", "2/3", 0], ["Fe", "2b", "1/3", "2/3", 0.4384], ["Mo", "6c", 0.146, 0.854, 0.7004], ["O", "2a", 0, 0, 0.0581], ["O", "2b", "1/3", "2/3", 0.8018], ["O", "6c", 0.1665, 0.8335, 0.3152], ["O", "6c", 0.4872, 0.5128, 0.5859]]}}, "values": {"volume_Å3_per_atom": 11.01, "density_g_per_cm3": 6.12, "formation_energy_eV_per_atom": -1.891, "cohesive_energy_eV_per_atom": 5.66, "band_gap_eV": 0.07, "least_direct_gap_eV": 0.12, "magnetic_order": "antiferromagnetic", "net_spin_moment_μB_per_formula_unit": 0.0, "largest_atomic_spin_moment_μB": 3.52}, "measured": ["Measured at an unlisted temperature: a = 5.781 Å and c = 10.060 Å (Kanazawa and Sasaki, Acta Crystallographica C, 1986; COD 9007714). The relaxed volume is 1.7% smaller. In the measured cell, the relaxed fractional coordinates put every atom within 0.05 Å of its measured place."], "notes_on_the_results": {"notes": ["Relaxed Fe₂Mo₃O₈: space group P6_3mc, 26 atoms in the primitive cell, 11.01 Å³ per atom, 6.12 g/cm³", "Neighbours: Fe1 has 4 O at 1.95 Å [FeO₄ tetrahedron, angles 104 to 114°]. Fe2 has 6 O (3 at 2.00 and 3 at 2.14 Å) [FeO₆ octahedron, angles 78 to 95°]. Mo has 6 O at 1.97 to 2.15 Å and 2 Mo at 2.51 Å [MoO₆ octahedron, angles 79 to 101°]. O1 has 3 Mo at 2.02 Å. O2 has 1 Fe at 1.95 Å and 3 Mo at 2.15 Å. O3 has 2 Mo at 1.97 Å and 1 Fe at 2.00 Å. O4 has 2 Fe at 1.95 and 2.14 Å and 2 Mo at 2.10 Å. The shortest Fe–Mo distance is 3.25 Å and Fe–Fe 3.40 Å.", "DFT ends in this structure both from the starting structure and from a learned potential's guess.", "Formation energy: −1.891 eV per atom, from ferromagnetic bcc Fe (space group Im-3m), bcc Mo (space group Im-3m) and O₂ molecules.", "Magnetism: antiferromagnetic, with no net moment. Spins are opposed in all of the Fe1–Fe2 pairs at 3.40 Å and in none at 4.28 Å. The spins form alternating (100) layers, 1.7 to 3.3 Å apart. The moments within atomic spheres, whose radii are about 0.4 of each atom's shortest bond and so grow with it, are Fe1 ±3.34; Fe2 ±3.52; Mo ±0.08 and ±0.04; O2 ±0.05; O3 ±0.04; O4 0.00 μB.", "This is the lowest state found from 22 collinear starts. On one structure close to the final one, rougher runs with fewer k-points give the states these energies in meV per Fe, by the share of Fe1–Fe2 pairs that are opposed: this order (all at 3.38 Å, all at 3.44 Å and none at 4.30 Å), −9.8; all at 3.38 Å, all at 3.44 Å and all at 4.30 Å, −0.9; parallel, 0; none at 3.38 Å, all at 3.44 Å and none at 4.30 Å, +9.8. With each relaxed and with the full k-points, this state lies 12.2 meV per Fe below parallel spins. The list leaves out further states, from +13.3 up.", "The starting symmetry leaves electrons in a partly filled degenerate level, so strains that split it were tried too, and led to this state. Parallel spins weren't found with the same distortion, so the small difference between the two may hold more than a coupling of the spins, and isn't counted as one.", "That distortion shifts atoms by up to 0.06 Å, which is averaged out in the structure above. Before that averaging, Fe2 has 6 O (3 at 2.00, 1 at 2.09 and 2 at 2.17 Å).", "Band gap (r²SCAN): 0.07 eV, indirect, from L to a point near k = (0.27, 0.27, 0.5). The least direct gap is 0.12 eV, at a point near k = (0.29, 0.29, 0.47). Here k is in the reciprocal axes of the conventional cell."]}, "run_times": {"this_calculation": ["r²SCAN single point, 16 runs (26 atoms, spin-polarised): from 43 s to 5.4 min (both of those: 75 k-points, light settings) on 4 vCPUs, summing to 24 min.", "r²SCAN single point, 4 runs (spin-polarised): from 70 s (26 atoms, 384 k-points) to 7.8 min (26 atoms, 405 k-points) on 16 vCPUs, summing to 12 min.", "r²SCAN relaxation, 4 runs (26 atoms, spin-polarised): from 1.7 min (196 k-points, 5 steps) to 7.7 min (144 k-points, 9 steps) on 16 vCPUs (AMD EPYC), summing to 16 min.", "r²SCAN relaxation, with its SCF unconverged (26 atoms, 75 k-points, spin-polarised, 1 step): 2.0 min on 16 vCPUs (AMD EPYC).", "r²SCAN single point, 9 runs (26 atoms, light settings): from 13 s (75 k-points) to 61 s (48 k-points, spin-polarised) on 4 vCPUs, summing to 5.3 min.", "r²SCAN single point, 33 runs (spin-polarised): from 10 s (26 atoms, 108 k-points, light settings) to 3.3 min (52 atoms, 160 k-points) on 16 vCPUs, summing to 34 min.", "r²SCAN relaxation, 20 runs (spin-polarised): from 32 s (52 atoms, 45 k-points, 2 steps) to 5.3 min (52 atoms, 45 k-points, 12 steps) on 16 vCPUs, summing to 34 min.", "r²SCAN single point with band energies, 3 runs (26 atoms, 320 k-points, spin-polarised): from 86 s (bands at 30 k-points) to 4.4 min (bands at 217 k-points) on 16 vCPUs, summing to 7.9 min.", "Together these used 30 vCPU-hours."]}}